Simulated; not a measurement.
{"formula": "K3ScTe3", "space_group": "C2/m", "property": "band gap", "method": {"name": "HSE06, without phonons or spin–orbit coupling, but for the values that name the coupling", "program": "dft", "known_error": "In our tests on 150 semiconductors to which it gave 1 to 4 eV, HSE06 missed the measured gap by 0.3 eV on average, and was up to about 1 eV too narrow in ionic ones."}, "notes": ["The change that spin–orbit coupling makes to the gap is from HSE06 made self-consistent with it.", "In our tests on 16 gaps under 4 eV, HSE06 with the coupling was 0.2 eV narrower than measured on average, and it can be 1 eV narrower in an ionic crystal.", "Coordinates of k are in the reciprocal axes of the conventional cell."], "structure": {"cell": {"a": 9.55, "b": 14.431, "c": 8.451, "beta": 100.15}, "sites": [["K", "4g", 0, 0.1726, 0], ["K", "4h", 0, 0.2438, 0.5], ["K", "4i", 0.3963, 0, 0.1363], ["Sc", "4i", 0.1749, 0, 0.646], ["Te", "4i", 0.109, 0, 0.3074], ["Te", "8j", 0.1941, 0.3445, 0.2199]], "relaxed_in": "r²SCAN+rVV10", "starting_structure": "a calculated one from the Alexandria database"}, "values": {"band_gap_eV": 2.59, "gap_type": "direct", "valence_top_at": "zone-boundary point k = (0, 1, 0.5)", "conduction_bottom_at": "zone-boundary point k = (0, 1, 0.5)", "least_direct_gap_eV": 2.59, "band_gap_with_spin_orbit_eV": 2.49, "gap_type_with_spin_orbit": "indirect, but nearly direct", "least_direct_gap_with_spin_orbit_eV": 2.51}, "ground_state": {"method": "r²SCAN+rVV10", "program": "dft", "energy_above_hull_meV_per_atom": 38, "band_gap_eV": 2.01, "band_gap_with_spin_orbit_eV": 1.92, "magnetic_order": "none"}, "run_times": {"this_property": ["HSE06 single point with band energies (14 atoms, 3×3×3 k-mesh, bands at 5 k-points): 24 s on 32 vCPUs (AMD EPYC).", "HSE06 single point with band energies (14 atoms, 8 k-points, bands at 1 k-point): 7 s on 16 vCPUs (Intel Xeon 6975P-C).", "HSE06+SOC single point with band energies (14 atoms, 8 k-points, bands at 1 k-point): 60 s on 32 vCPUs (AMD EPYC).", "Together these used 47 vCPU-minutes."]}}